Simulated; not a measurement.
{"formula": "ScB4", "space_group": "P4/mbm", "property": "surface energy and work function", "of": {"face": "(1 1 1)", "terminations": ["2 Sc, with 2 B at 0.43 Å beneath it as cut", "2 B, with 2 B at 0.23 Å, 2 B at 0.48 Å and B at 0.57 Å beneath it as cut"]}, "method": {"name": "r²SCAN on a slab", "program": "dft", "known_error": "In our r²SCAN tests, work functions were 0.2 eV too low on average and up to 0.7 (37 faces of 16 crystals), and five elements' mean surface energies within 21% of measurement; compounds' are untested."}, "notes": ["The surface stress is rough: in our test on one face of a metal, it went from 0.8 to 1.9 N/m with the mesh and the thickness.", "The slab's two sides differ, so its energy and stress are their means, and any pair of numbers is in the order of the terminations.", "The slab is bare and stoichiometric. A learned potential (PET-OMat) chose its cut and starting positions, from which r²SCAN relaxed it, with its middle held. A reconstruction may have been missed, and no other thickness was tried."], "values": {"mean_surface_energy_J_per_m2": 1.86, "work_function_eV": [2.95, 4.88], "mean_tensile_surface_stress_averaged_over_directions_N_per_m": 1.1, "outer_atoms_move_out_from_slab_middle_A": [{"Sc": -0.43}, {"B": -0.32}]}, "structure": {"cell": {"a": 6.933, "c": 3.905}, "sites": [["Sc", "4g", 0.1791, 0.6791, 0], ["B", "4e", 0, 0, 0.2021], ["B", "4h", 0.4142, 0.9142, 0.5], ["B", "8j", 0.0378, 0.1783, 0.5]], "relaxed_in": "r²SCAN", "starting_structure": "a calculated one from the Alexandria database", "slab": {"atoms": 80, "thickness_A": 12.2, "surface_cell": {"a": 7.96, "b": 7.96, "gamma": 76.1}}}, "ground_state": {"method": "r²SCAN", "program": "dft", "energy_above_hull_meV_per_atom": 24, "magnetic_order": "none"}, "notes_on_the_results": {"notes": ["The cut breaks 52.1 Sc–B (2.66 to 3.02 Å), 19.5 B–B (1.72 to 1.79 Å) and 8.1 Sc–Sc (3.51 to 3.60 Å) bonds per nm², for the two new faces together.", "Another cut of this face gives 1.79 J/m²."]}, "run_times": {"this_property": ["The learned potential PET-OMat, first guess at the structure, which DFT may not use (20 atoms): 9 s on 4 vCPUs (AMD EPYC).", "The learned potential PET-OMat, screening and relaxations of candidate slabs, 5 runs: from 54 s (at most 112 atoms, 1 face) to 3.5 min (at most 112 atoms, 10 faces) on 16 vCPUs, summing to 9.2 min.", "r²SCAN relaxation in a fixed cell, 5 runs (cell with vacuum): from 32 s (60 atoms, 40 k-points, 6 steps) to 63 s (80 atoms, 25 k-points, 7 steps) on 16 vCPUs (AMD EPYC), summing to 3.9 min.", "r²SCAN single point, 8 runs: from 14 s (20 atoms, 1,120 k-points) to 61 s (80 atoms, 49 k-points, cell with vacuum) on 16 vCPUs (AMD EPYC), summing to 4.7 min.", "Together these used 4.8 vCPU-hours.", "These runs were for 5 cuts of its faces together."]}}